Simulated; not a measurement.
{"formula": "CaIrO3", "space_group": "Cmcm", "property": "vacancy", "of": {"defect": "Ir vacancy", "charge": 0}, "method": {"name": "r²SCAN supercell, relaxed in a fixed cell", "program": "dft", "known_error": "In 25 pure metals the vacancy's energy was 0.3 eV from the measured one on average and up to 1.1 eV off; no alloy or metallic compound was checked, and of magnetic compounds only two oxides, whose O vacancies were 0.3 and 0.9 eV too high."}, "notes": ["It is in an antiferromagnetic supercell of 100 atoms that repeats every 9.3 Å.", "In the compound the chemical potential of Ir is at most its element's, and wherever it is lower, the vacancy costs less by as much.", "The values leave out spin–orbit coupling.", "The remaining notes are on the crystal's structure and ground state.", "Without a U, r²SCAN can turn an insulating oxide or halide with moments into a metal.", "The magnetic orders were compared without spin–orbit coupling, which is strong on Ir, and can change which is lowest.", "r²SCAN can give a metal moments that are too large, or that the real one lacks, and can choose the wrong order."], "caution": "The crystal's structure or ground state is in some doubt; see the notes after the results.", "values": {"formation_energy_with_its_atom_put_in_its_element_eV": 2.45, "the_same_with_no_atom_moved_eV": 5.64, "element_as": "fcc Ir (space group Fm-3m)", "change_of_net_moment_muB": 1.4}, "structure": {"cell": {"a": 3.17, "b": 9.777, "c": 7.288}, "sites": [["Ca", "4c", 0, 0.2483, 0.25], ["Ir", "4a", 0, 0, 0], ["O", "4c", 0, 0.9217, 0.25], ["O", "8f", 0, 0.3745, 0.5506]], "relaxed_in": "r²SCAN", "starting_structure": "a measured one from the Crystallography Open Database"}, "ground_state": {"method": "r²SCAN", "program": "dft", "energy_above_hull_meV_per_atom": 0, "magnetic_order": "antiferromagnetic", "kind_of_order_is_decided_in_this_method": false}, "notes_on_the_results": {"notes": ["Relaxing moves the nearest atoms: 6 O by 0.04 to 0.31 Å outwards.", "A learned potential (PET-OMat) gave DFT its first guess, and found no other low minimum by pushing the atoms around this vacancy. From the undistorted crystal, DFT reached the same energy.", "The remaining notes are on the crystal's structure and ground state.", "Learned potentials relaxed some other structures of this formula and put them higher, and DFT didn't calculate them, so one may still be lower.", "The magnetic order is undecided, since the lowest states are too close to rank with confidence.", "Spin–orbit coupling takes the ground state's density of states at the Fermi level from 0.24 to 0.34 per eV per atom."]}, "run_times": {"this_property": ["The learned potential PET-OMat, relaxations of a supercell with a vacancy (99 atoms, 1 defect position): 50 s on 16 vCPUs (Intel Xeon).", "r²SCAN relaxation in a fixed cell, 3 runs (18 k-points, spin-polarised): from 25 min (100 atoms, 6 steps) to 38 min (99 atoms, 7 steps) on 16 vCPUs (AMD EPYC), summing to 91 min.", "r²SCAN single point, 2 runs (spin-polarised): 3.9 min (20 atoms, 720 k-points) and 7.8 min (99 atoms, 18 k-points) on 16 vCPUs.", "r²SCAN single point (20 atoms, 90 k-points, spin-polarised): 37 s on 4 vCPUs (AMD EPYC).", "r²SCAN single point (99 atoms, 144 k-points, spin-polarised): 26 min on 32 vCPUs (AMD EPYC).", "Together these used 41 vCPU-hours.", "Its runs, timed or not, include those on the perfect crystal, but not any shared ones behind its element's energy."]}}